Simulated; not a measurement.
{"formula": "CuN4S4Cl2", "space_group": "Pnma", "property": "a calculation that gave no result", "of": {"calculation": "magnetocrystalline anisotropy", "settings": {"functional": "r2SCAN", "self-consistent": false}}, "method": {"name": "magnetocrystalline anisotropy, for the crystal as relaxed in r²SCAN+rVV10", "program": "dft"}, "notes": ["The remaining notes are on the crystal's structure and ground state.", "Without a U, the gap in r²SCAN+rVV10 of a compound with moments on an open d shell can be several times too narrow.", "r²SCAN+rVV10 can choose the wrong magnetic order, or give one to a crystal that really has none."], "structure": {"cell": {"a": 18.743, "b": 6.557, "c": 6.478}, "sites": [["Cu", "4a", 0, 0, 0], ["N", "8d", 0.1273, 0.0543, 0.1262], ["N", "8d", 0.2142, 0.0535, 0.4347], ["S", "4c", 0.1695, 0.25, 0.0291], ["S", "4c", 0.256, 0.25, 0.3427], ["S", "8d", 0.1302, 0.0467, 0.3774], ["Cl", "4c", 0.0152, 0.25, 0.7591], ["Cl", "4c", 0.4623, 0.25, 0.2791]], "relaxed_in": "r²SCAN+rVV10", "starting_structure": "a measured one from the Crystallography Open Database"}, "ground_state": {"method": "r²SCAN+rVV10", "program": "dft", "energy_above_hull_meV_per_atom": 410, "magnetic_order": "antiferromagnetic"}, "notes_on_the_results": {"notes": ["The anisotropy is not settled, since the spins' response to spin–orbit coupling comes out unstable. An unstable response may be the method's fault, or the calculated collinear order may be no minimum."]}, "run_times": {"this_calculation": ["r²SCAN single point with force-theorem magnetic anisotropy, stopped by an error, 3 runs (88 atoms, 8 k-points, spin-polarised): 14 to 17 min each on 16 vCPUs, summing to 47 min."]}}